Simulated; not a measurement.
{"formula": "K2TlSnBr6", "space_group": "P2_1/c", "property": "electric field gradients and quadrupole couplings", "method": {"name": "r²SCAN+rVV10", "program": "dft", "known_error": "In our tests on 74 crystals, none a known magnet or with a U, 83 quadrupole couplings lay typically 10% from the measured ones, but small ones can be far off, and in four salts with nearly degenerate d orbitals Fe's Mössbauer splittings were mostly 1.6 to 3 times too large."}, "notes": ["The gradients are for atoms at rest. Vzz is the tensor's principal value of largest size. A coupling is the size of eQVzz/h, for the isotope's tabulated quadrupole moment Q (Stone, IAEA, INDC(NDS)-0833, 2021). A site's number counts its element's sites in the structure's order.", "Spin–orbit coupling is left out, which can move the gradients at and beside Tl and Sn. In our tests it moved some heavy elements' by next to nothing, and Bi's in Bi₂Se₃ by over half.", "We haven't compared a gradient at Tl with measurement, so the known error doesn't cover it.", "The gradients are those of the magnetic state, whose order, uneven filling of the orbitals or slight distortion can give a site a gradient or an asymmetry that the structure's symmetry forbids. Where it makes a site's atoms differ, the largest is given. An NQR line leaves out the hyperfine field of that order, which would split it.", "The remaining notes are on the crystal's structure and ground state.", "Without a U, r²SCAN+rVV10 can turn an insulating oxide or halide with moments into a metal.", "r²SCAN+rVV10 can give a metal moments that are too large, or that the real one lacks, and can choose the wrong order."], "caution": "Some of these results are doubtful; see the notes after them.", "structure": {"cell": {"a": 7.466, "b": 8.349, "c": 13.527, "beta": 125.52}, "sites": [["K", "4e", 0.2918, 0.0978, 0.7486], ["Tl", "2a", 0, 0, 0], ["Sn", "2d", 0.5, 0, 0.5], ["Br", "4e", 0.1279, 0.0477, 0.2657], ["Br", "4e", 0.2505, 0.6681, 0.0574], ["Br", "4e", 0.4134, 0.2102, 0.0685]], "relaxed_in": "r²SCAN+rVV10", "starting_structure": "a calculated one from the Alexandria database"}, "values": {"sites": {"K": {"Vzz_1e21_V_per_m2": -0.87, "asymmetry": 0.94, "isotope": "39K", "quadrupole_coupling_size_MHz": 1.27, "highest_NQR_line_MHz": 0.724}, "Tl": {"Vzz_1e21_V_per_m2": 2.57, "asymmetry": 0.64}, "Sn": {"Vzz_1e21_V_per_m2": 1.42, "asymmetry": 0.38}, "Br1": {"Vzz_1e21_V_per_m2": 26.3, "asymmetry": 0.18, "Vzz_axis": "towards a neighbouring Sn", "isotope": "79Br", "quadrupole_coupling_size_MHz": 196, "highest_NQR_line_MHz": 98.5}, "Br2": {"Vzz_1e21_V_per_m2": 26.6, "asymmetry": 0.02, "Vzz_axis": "towards a neighbouring Sn", "isotope": "79Br", "quadrupole_coupling_size_MHz": 198, "highest_NQR_line_MHz": 99.3}, "Br3": {"Vzz_1e21_V_per_m2": 26.9, "asymmetry": 0.07, "Vzz_axis": "towards a neighbouring Sn", "isotope": "79Br", "quadrupole_coupling_size_MHz": 201, "highest_NQR_line_MHz": 101}}}, "ground_state": {"method": "r²SCAN+rVV10", "program": "dft", "energy_above_hull_meV_per_atom": 57, "magnetic_order": "antiferromagnetic"}, "notes_on_the_results": {"notes": ["By Löwdin's projections, Br1's p orbital along the axis of Vzz holds 1.63 electrons, and the two across it 1.92 each on average; Br2's p orbital along the axis of Vzz holds 1.62 electrons, and the two across it 1.92 each on average; Br3's p orbital along the axis of Vzz holds 1.63 electrons, and the two across it 1.92 each on average. These counts move charge from anions to cations, so they compare only between sites with like neighbours, and to about 0.03 electron. In our tests such counts followed large changes of a gradient, but not always those of about 10%.", "At K, Tl and Sn, a coarser mesh of k-points may change the gradient by up to a quarter, or by 0.04 × 10²¹ V/m² where it is small.", "Where the asymmetry is near 1, Vzz's sign and axis say little."]}, "run_times": {"this_property": ["r²SCAN+rVV10 single point with electric field gradients, 2 runs (40 atoms, spin-polarised): 66 s (48 k-points) and 2.8 min (72 k-points) on 16 vCPUs (Intel Xeon).", "r²SCAN+rVV10 single point (40 atoms, 72 k-points, spin-polarised): 95 s on 16 vCPUs (AMD EPYC).", "Together these used 87 vCPU-minutes."]}}